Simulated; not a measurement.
{"formula": "Y3ScO6", "space_group": "R-3", "property": "surface energy and band edges", "of": {"face": "(1 0 -1 1)", "terminations": ["half a plane of Y, with O at 0.35 Å and O at 1.01 Å beneath it as cut", "half a plane of Y, with O at 0.39 Å beneath it as cut"]}, "method": {"name": "r²SCAN on a slab, with HSE06 for the band edges that are marked so", "program": "dft", "known_error": "In our tests on ten faces, ionisation energies were on average 0.4 eV off in HSE06 and 0.8 in r²SCAN, and up to 1.1 and 1.7 too low (MgO), and seven faces' affinities 0.3 and 0.4 eV off on average, and up to 0.9 and 1.2; the surface energy is untested."}, "notes": ["The band edges are the crystal's own, and leave out the face's states in the gap, which either side may hold.", "The cut leaves half of one plane on each side, and a face that ends in a whole plane can have very different values.", "The cut breaks 11.6 Y–O (2.22 to 2.33 Å) and 4.6 Sc–O (2.10 to 2.14 Å) bonds per nm², for the two new faces together.", "The slab's two sides differ, so its energy and stress are their means, and any pair of numbers is in the order of the terminations.", "The slab is bare and stoichiometric. A learned potential (PET-OMat) chose its cut and starting positions, from which r²SCAN relaxed it, with its middle held. A reconstruction may have been missed.", "The remaining notes are on the crystal's structure and ground state.", "The gap in r²SCAN is typically 20 to 30% too narrow, by our tests."], "caution": "Some of these results are doubtful; see the notes after them.", "values": {"mean_surface_energy_J_per_m2": 1.5, "ionisation_energy_eV": [5.46, 5.58], "electron_affinity_eV": [0.26, 0.38], "ionisation_energy_hse06_eV": [6.12, 6.26], "electron_affinity_hse06_eV": [-0.1, 0.04], "filled_surface_states_above_valence_top_eV": 0.7, "empty_surface_states_below_conduction_bottom_eV": 1.11, "mean_tensile_surface_stress_averaged_over_directions_N_per_m": 1.2, "outer_atoms_move_out_from_slab_middle_A": [{"Y": -0.23}, {"Y": -0.26}]}, "structure": {"cell": {"a": 9.444, "c": 10.956}, "sites": [["Y", "18f", 0.0412, 0.267, 0.2058], ["Sc", "3a", 0, 0, 0], ["Sc", "3b", 0, 0, 0.5], ["O", "18f", 0.0277, 0.1856, 0.8797], ["O", "18f", 0.0274, 0.2092, 0.4033]], "relaxed_in": "r²SCAN", "starting_structure": "a calculated one from the Materials Cloud three-dimensional crystals database, as copied in the data set Massive Atomic Diversity", "slab": {"atoms": 120, "thickness_A": 19.7, "surface_cell": {"a": 9.11, "b": 9.44, "gamma": 90.0}}}, "ground_state": {"method": "r²SCAN", "program": "dft", "energy_above_hull_meV_per_atom": 0, "magnetic_order": "none"}, "notes_on_the_results": {"notes": ["Relaxing forms new Y–O bonds of 2.26 Å in place of severed ones.", "It moves O atoms by up to 1.6 Å, so the values are of a face that has rearranged, and may no longer end as it was cut."]}, "run_times": {"this_property": ["The learned potential PET-OMat, first guess at the structure, which DFT may not use (20 atoms): 10 s on 4 vCPUs (AMD EPYC).", "The learned potential PET-OMat, screening and relaxations of candidate slabs, 5 runs: from 84 s (at most 128 atoms, 1 face) to 10 min (at most 200 atoms, 1 face) on 16 vCPUs, summing to 20 min.", "r²SCAN relaxation in a fixed cell, 6 runs (cell with vacuum): from 7.5 min (80 atoms, 4 k-points, 19 steps) to 67 min (180 atoms, 4 k-points, 8 steps) on 16 vCPUs, summing to 3.0 h.", "r²SCAN single point, 15 runs: from 12 s (40 atoms, 36 k-points) to 15 min (60 atoms, 81 k-points, cell with vacuum) on 16 vCPUs, summing to 56 min.", "r²SCAN single point, 2 runs (20 atoms): 5 s (4×4×4 k-mesh) and 8 s (48 k-points) on 4 vCPUs (AMD EPYC).", "r²SCAN single point with band energies, 3 runs (cell with vacuum): from 15 min (160 atoms, 4 k-points, bands at 11 k-points) to 31 min (180 atoms, 4 k-points, bands at 14 k-points) on 16 vCPUs (AMD EPYC), summing to 62 min.", "r²SCAN single point with band energies, 2 runs (20 atoms, bands at 1 k-point): 4 s (3×3×3 k-mesh) and 4 s (32 k-points) on 4 vCPUs (AMD EPYC).", "HSE06 single point with band energies (20 atoms, 3×3×3 k-mesh, bands at 4 k-points): 89 s on 16 vCPUs (AMD EPYC).", "HSE06 single point, 3 runs (cell with vacuum): from 59 min (120 atoms, 2 k-points) to 1.8 h (100 atoms, 2 k-points) on 32 vCPUs (Intel Xeon), summing to 3.8 h.", "Together these used 207 vCPU-hours.", "These runs were for 4 cuts of its faces together."]}}